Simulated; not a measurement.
{"formula": "Y2CoAs", "space_group": "Amm2", "property": "plasma frequency and Fermi velocity", "method": {"name": "r²SCAN", "program": "The DFT code and BoltzTraP2 26.3.1", "known_error": "In our tests on 28 metals, its plasma frequencies missed the measured ones by 13% in the median and were mostly too high, most of all in the magnets Fe and FeSn, at 1.7 and 2.6 times the measured."}, "notes": ["BoltzTraP2 interpolated the bands from 309 irreducible k-points. The sums over the Fermi surface are at 300 K, without spin–orbit coupling. The plasma frequency is Drude's, unscreened. All electrons are taken to have one mean free path λ, which isn't calculated. Correlations that make electrons heavier are left out.", "These are the figures of the magnetic order that is given, and can change much with that order.", "The remaining notes are on the crystal's structure and ground state.", "r²SCAN puts the magnetic metals Cr, Fe and Co too low in energy beside many of their compounds, so one that has been made can seem unstable, most of all where that element is among its competing phases.", "r²SCAN can give a metal moments that are too large, or that the real one lacks, and can choose the wrong order."], "caution": "The crystal's structure or ground state is in some doubt; see the notes after the results.", "structure": {"cell": {"a": 4.09, "b": 3.946, "c": 10.733}, "sites": [["Y", "2a", 0, 0, 0], ["Y", "2b", 0.5, 0, 0.281], ["Co", "2a", 0, 0, 0.723], ["As", "2b", 0.5, 0, 0.5689]], "relaxed_in": "r²SCAN", "starting_structure": "a calculated one from the Alexandria database"}, "values": {"plasma_frequency_eV": 2.02, "rms_fermi_velocity_1e5_m_per_s": 2.97, "resistivity_times_mean_free_path_1e-16_ohm_m2": 37.9, "lowest_plasma_frequency_eV": 0.91, "highest_plasma_frequency_eV": 2.93, "resistivity_times_mean_free_path_along_best_axis_1e-16_ohm_m2": 18.9, "resistivity_times_mean_free_path_along_worst_axis_1e-16_ohm_m2": 150}, "ground_state": {"method": "r²SCAN", "program": "dft", "energy_above_hull_meV_per_atom": 97, "magnetic_order": "antiferromagnetic"}, "notes_on_the_results": {"notes": ["The plasma frequency is 2.93 eV along b, 1.68 along c and 0.91 along a, with a root mean square of 2.02. On their own k-mesh, these sums have 0.38 states per eV and atom at the Fermi level.", "The resistivity times λ is 18.9 × 10⁻¹⁶ Ω m² along b, 50.8 along c and 150 along a, with a harmonic mean of 37.9.", "The remaining notes are on the crystal's structure and ground state.", "In its magnetic order, a distortion shifts atoms by up to 0.02 Å, which is averaged out in the structure that is given."]}, "run_times": {"this_property": ["r²SCAN single point with band energies, 5 runs (16 atoms, 640 k-points, spin-polarised): from 1.7 min (bands at 54 k-points) to 4.5 min (bands at 320 k-points) on 16 vCPUs, summing to 16 min.", "BoltzTraP2, band interpolation and Boltzmann transport, 3 runs (16 atoms, 10 bands): from 3 s (54 irreducible k-points) to 4 s (309 irreducible k-points) on 4 vCPUs (AMD EPYC), summing to 10 s.", "Together these used 4.2 vCPU-hours."]}}